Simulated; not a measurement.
{"formula": "Y3CuO6", "space_group": "P-1", "property": "point defect", "of": {"defect": "Hf on Y's site", "site": ["Y", "1a", 0, 0, 0]}, "method": {"name": "r²SCAN supercell at one k-point, searched from several starting structures in PBEsol, relaxed in VASP, given its energies by single points in our DFT code, corrected for its size, and set against HSE06's band edges", "program": "VASP 6.6.1 for the supercells' structures, with our DFT code for their energies, our DFT code for the band edges and the permittivity, and pydefect 0.10.1 for the correction", "known_error": "Twenty donors' levels were 0.15 eV from measured ones on average, but the seven deeper than 0.1 eV were 0.4 off and the worst 1.4; formation energies were 0.5 eV off for Schottky and Frenkel pairs, nearly all in halides, and a like calculation of neutral oxygen vacancies was 0.8 eV off. All those tests but the oxygen vacancies' had VASP's energies for the supercells, and not our DFT code's. The cells weren't relaxed again in our DFT code, which would usually change the energies only slightly."}, "notes": ["Charges from +1 to −1 were calculated, in a supercell of 60 atoms whose images lie 9.9 Å apart. There, at one mean-value k-point, away from Γ, VASP relaxed eleven defect structures with PBEsol, and then, with r²SCAN, the best at each charge that the defect held. A relaxation stops, often at its first step in the second functional, once it is predicted to gain under 4 meV more in the first or 8 meV in the second, and that gain is counted. One that runs out of steps may have up to 50 meV left. The size correction (after Kumagai and Oba) uses a static permittivity of 12 to 21 by axis. Of two sites it is on the one that is lowest at a charge of +1, by 0.17 eV in PBEsol. Its other charges were started only there, and on another site its levels may differ.", "Only the nearest neighbours are listed, so longer bonds may be left out.", "Spin–orbit coupling is left out, though it is strong in the 5d shell of Hf, so any level or spin that involves that shell is less sure.", "The remaining notes are on the crystal's structure and ground state.", "In our tests on oxides and fluorides of Cu or Ag that is beyond divalent, the gap in r²SCAN was typically 45 to 65% narrower than HSE06's, which may itself be too wide."], "caution": "Some of these results are doubtful; see the notes after them.", "structure": {"cell": {"a": 3.579, "b": 5.394, "c": 6.826, "alpha": 91.11, "beta": 102.29, "gamma": 91.53}, "sites": [["Y", "1a", 0, 0, 0], ["Y", "2i", 0.3908, 0.468, 0.73], ["Cu", "1b", 0, 0, 0.5], ["O", "2i", 0.1236, 0.8049, 0.302], ["O", "2i", 0.1499, 0.2904, 0.388], ["O", "2i", 0.4798, 0.7428, 0.9788]], "relaxed_in": "r²SCAN", "starting_structure": "a calculated one from the Open Quantum Materials Database"}, "values": {"host_band_gap_eV": 2.26, "stable_charges": [1, 0], "further_charges_may_be_stable": true, "transition_levels": [{"charges": "+1/0", "above_valence_band_eV": null, "below_conduction_band_eV": null}], "formation_energy_with_fermi_level_at_valence_band_top_eV": {"+1": -1.06, "0": null}, "formation_energy_with_fermi_level_in_mid_gap_eV": 0.07, "growth_for_these_energies": {"chemical_potentials_from_elements_at_0_K_eV": {"Hf": -11.59, "Y": -9.65}, "in_equilibrium_with": ["the phases into which the crystal would decompose, in its place", "solid Y₂O₃ from the Materials Project", "solid Y₂O₂(O₂) (structure by analogy)", "solid Y₄Hf₃O₁₂ from our own calculations"]}, "unpaired_electrons": {"+1": 0, "0": 1}}, "ground_state": {"method": "r²SCAN", "program": "our DFT code", "energy_above_hull_meV_per_atom": 20, "magnetic_order": "none"}, "notes_on_the_results": {"notes": ["Aligned by the mean electrostatic potential, HSE06's valence-band top lies 0.73 eV below r²SCAN's, and its conduction-band bottom 0.46 eV above r²SCAN's, whose gap is 1.07 eV with the supercell's settings. Unless it is said below, a deep level stays put while those edges move, so its depth changes by that edge's shift.", "The formation energies and levels are from single points in our DFT code with r²SCAN, at the same k-point, on the structures that VASP relaxed: the perfect cell's and the defect's at a charge of +1, and also as the trapped electron distorts it. The elements' energies are our DFT code's too, as the chemical potentials are. The structures, the spins, the orbitals that decide which states count and the relaxation that follows a capture are VASP's. So are r²SCAN's own gap and band edges above.", "It isn't known whether the defect can turn negative.", "At a charge of +1, it has 6 O at 2.08 to 2.15 Å, where Y had 6 O at 2.26 to 2.30 Å. At a charge of 0 the defect has the localised electron. 41% of its orbital is on one Cu, with 40% in all on four O nearby. The Cu's 4 bonds to O, of 1.84 to 1.89 Å, lengthen by between 0.06 and 0.09 Å.", "By these energies the crystal can't form from O₂ at 1000 K and 1 bar (−1.10 eV for O), so, of the growths that its competing phases allow, the one that needs the least of that gas is taken, whether or not it is the best. These energies put the crystal 20 meV per atom above its competing phases of other formulas, which is within the functional's error, so it is taken as level with them, which narrows the chemical potentials' range or fixes them.", "The following capture's numbers are only for information, and aren't settled, since the energy of one of its two charges isn't. At a charge of 0 the defect can capture a hole from the valence-band top, which frees 1.53 eV. The atoms then move, by 1.9 amu^½ Å in mass-weighted distance, and give 0.57 eV to phonons, so the emission peaks at 0.96 eV. Of that relaxation, 0.24 eV is the correction for the cell's size, mostly for the ions' polarisation beyond it. The motion and its forces are only those within the cell. By the forces that set off that motion, the phonons' mean energy is 60 meV, and so the Huang–Rhys factor is 9.5. That makes the band 0.43 eV wide at half its height in the cold, and 0.48 eV at 300 K. The two states' parabolas cross 0.40 eV up, which is the classical barrier to capture without light. Any error in HSE06's gap passes into these energies.", "Where Hf has a partly filled d or f shell, its levels are less sure, since r²SCAN misplaces such a shell. At a charge of −1 the extra electrons spread widely from each of the search's usual starting structures that settled in PBEsol, whose conduction band lies too low. So four distorted starting structures were relaxed again at a k-point where that band lies 0.23 eV higher. None gave a settled structure with those electrons localised in the gap. A DX centre isn't ruled out.", "At a charge of 0 the electron is loosely trapped. In our tests such ones came out up to 1.1 eV deeper than in HSE06, so that charge's energy and levels aren't settled.", "These numbers aren't settled, and are only for information. With the Fermi level at the valence-band top, the formation energy came out at 0.47 eV at a charge of 0. A localised carrier's energy is from an orbital of the distorted cell without it, and moves with its band edge from r²SCAN to HSE06. Counted from the valence-band top, the runs put the level (+1/0) at 1.53 eV.", "With the Fermi level less than 1.06 eV above the valence-band top its energy is below zero, so it would form until it had pushed the Fermi level back."]}, "run_times": {"this_property": ["Our DFT code, r²SCAN single point, 4 runs: from 9 s (10 atoms, 84 k-points) to 40 s (60 atoms, 1 k-point, charged cell) on 4 vCPUs, summing to 2.1 min.", "Our DFT code, HSE06 single point with band energies (10 atoms, 128 k-points, bands at 1 k-point): 2.6 min on 16 vCPUs (AMD EPYC).", "Our DFT code, r²SCAN single point with band energies, 2 runs (10 atoms, 144 k-points): 10 s (bands at 4 k-points) and 33 s (bands at 16 k-points) on 4 vCPUs.", "Our DFT code, r²SCAN DFPT Γ-point phonons, permittivity and Born charges with their ground state (10 atoms, 192 k-points, further k-points of its own for the field's response): 38 s on 16 vCPUs (Intel Xeon).", "pydefect, finite-size charge corrections, 17 runs: 2 to 4 s each on 4 vCPUs, summing to 40 s.", "Its runs, timed or not, include those on the perfect crystal, and any on an element, but not those behind its hull of competing phases."]}}